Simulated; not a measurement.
{"fragment": "SiH3SiH2", "formula": "Si2H5", "covered_by": "I*, 8 in the cell, or 5.9 a nm²", "face": "C54-TiSi₂(111)", "about": "Part of a network of reactions for the thermal atomic layer deposition of TiSi2 on itself. The slab was cut from the crystal at rev-vdW-DF2's lattice (a = 4.805, b = 8.267, c = 8.541 Å), and is 6.9 Å thick, with its lowest 42% of atoms held and Si outermost. In rev-vdW-DF2 it had the lowest surface energy of 26 endings of 9 low-index faces that aren't polar, each in its smallest cell, at chemical potentials midway between those of the film's equilibria with its two neighbouring solids. In rev-vdW-DF2's tests of this slab with Cl, CO and an adatom, a finer k-mesh than the energies' moved an energy of adsorption by up to 0.01 eV (1.1%), a wider cell (where the site was the same) by 0.006 eV (0.5%), and more held layers by 0.04 eV (3.5%), where the percentages are of those energies' mean size. The film is taken to be this form of the crystal, though it may grow in another, or be amorphous.", "method": "Plane-wave PAW DFT in our DFT code. rev-vdW-DF2 made the structures and vibrations, from starts that learned potentials proposed, and r²SCAN+rVV10, optB88-vdW and RPBE are single points on those structures. optB88-vdW is close kin to rev-vdW-DF2, so their agreement shows little. RPBE has no dispersion, so it binds large fragments too weakly, to the slab and to each other. A star marks what is adsorbed. Energies are electronic, with no zero-point energy unless they say so. PET-MAD ran with D3 dispersion. The slab is Ti24Si48, with its lowest 30 atoms held, in a cell of 1.36 nm² by 25 Å, with a dipole correction. Its k-mesh is 2×2 shifted for structures and 3×3 for energies, which are extrapolated from a Gaussian smearing of 0.2 eV. Each energy had a search for lower electronic states. rev-vdW-DF2's also tested for a magnet, and the other methods have spin only where it found one. In a bond or a structure the slab's atoms are marked (s) and the layer's (l), and z is from the slab's highest atom under the layer alone. Atoms count as bonded within 1.22 times the sum of their covalent radii plus 0.1 Å, and hollows of different stacking aren't told apart. Wavenumbers are with the slab held still, so by the reduced mass the stretch of a bond to one of its atoms is too low, by up to about half where that atom is much the lighter. The layer is held still too, so the stretch of a heavy atom's bond to one of its light atoms can be several times too low. The layer's copies are spectators, and whatever the equation names is added to them. Every structure has that same count, which stay whole on the slab but are arranged anew, and its energy is taken against the layer alone, as its own search arranged it, which needn't be the lowest way. What is added can squeeze the spectators into the rest of a small cell, which can cost more than on a wide face at this coverage. Only a metal atom that is added, bare or in a complex, may bond to spectators, and not if one of its ligands is their like. Any other bond to one counts as another species, and so as another step. Whether such a layer would form, or last at a process's temperature, isn't tested here.", "the_layer_alone_in_rev-vdW-DF2": {"copies_by_their_bonds": {"I to 1 Si and 1 Ti": 6, "I to 1 Si": 2}}, "known_errors": ["Against 9 binding energies of H, O and small molecules on Ru, Rh and Ir, derived from measurements, the mean absolute error was 0.33 eV (29% of the mean size) in rev-vdW-DF2, 0.49 (43%) in r²SCAN+rVV10, 0.33 (29%) in optB88-vdW and 0.29 (25%) in RPBE. In rev-vdW-DF2, all of them were too strong. RPBE's error is mostly that of NH₃ and two alkanes, which it binds too weakly or not at all. In rev-vdW-DF2, 7 differences between them of over 0.2 eV (0.61 on average) were 25% off, and 100% had the right sign. So rev-vdW-DF2 missed our pass mark (0.2 eV and 25%, with differences under 50% off and 85% right in sign). Trends between faces are barely tested. No measured case had a halogen, a precursor or a large ligand, or was on Mo or a compound.", "That check is of clean faces. Among spectators only two values were checked, water's binding among O on Ru and CO's barrier to burning among O on Rh (with 0.44 of a layer, against the measured 0.5), and the mean absolute error was 0.18 eV (20% of the mean size) in rev-vdW-DF2, 0.33 (37%) in r²SCAN+rVV10, 0.18 (21%) in optB88-vdW and 0.27 (30%) in RPBE. These are too few for a pass.", "A lower arrangement may exist. A fragment that is no step's reactant has seldom had such a start.", "Of 161 random states and tops on covered faces, a search twice as long from another seed found one lower by over 0.1 eV for 29 (18%), by 1.12 eV at most, and only a higher one for 25. It found one for 1 of the 2 that had none.", "In 14 random cases with no spin in the narrower cells, VASP's r²SCAN+rVV10 gave the saddles' heights over their two ends within 0.008 eV of this program's on average (1.0% of their mean size), and 0.04 eV at worst."], "search": "The learned potential PET-MAD relaxed 124 starts, and then 96 changes to the lowest. Some were set aside, as a spectator rose out of contact with the slab (18 starts); it bonded to a spectator (12 starts); it broke up (2 starts); one of the slab's atoms left its site (1 start). Another learned potential relaxed the lowest again. DFT relaxed 5 of the proposed structures.", "reaction": "2 SiH4(g) → SiH3SiH2* + 1.5 H2(g)", "its_energy_eV": {"covered": {"rev-vdW-DF2": -0.25, "r²SCAN+rVV10": -0.2, "optB88-vdW": -0.27, "RPBE": 0.84, "range": "1.11 eV, 285% of their mean size (0.07 eV without RPBE)", "signs": "differ, but only by RPBE's"}, "clean": {"rev-vdW-DF2": -0.53, "r²SCAN+rVV10": -0.53, "optB88-vdW": -0.48, "RPBE": 0.12}}, "rise_from_the_clean_face_eV": {"rev-vdW-DF2": 0.28, "r²SCAN+rVV10": 0.33, "optB88-vdW": 0.21, "RPBE": 0.72, "range": "0.51 eV, 132% of their mean size (0.12 eV without RPBE)", "signs": "agree"}, "in_rev-vdW-DF2": {"bonded": "Si to 1 Si and 1 Ti; H to 1 Ti", "bonded_on_the_clean_face": "Si to 1 Si and 1 Ti; H to 1 Ti", "bonds_to_the_slab_Å": {"Si1–Si(s)": [2.35], "Si1–Ti(s)": [2.86], "H3–Ti(s)": [2.0]}, "own_bonds_Å": {"Si1–H2": 1.49, "Si1–H3": 1.56, "Si1–Si4": 2.35, "Si4–H5": 1.5, "Si4–H6": 1.49, "Si4–H7": 1.49}, "bader_charge_e": 0.11, "bader_charges_e": {"Si1": 1.17, "H2": -0.63, "H3": -0.65, "Si4": 2.14, "H5": -0.64, "H6": -0.64, "H7": -0.64}, "work_function_eV": {"the_layer_alone": 4.99, "with_it": 5.01}, "wavenumbers_cm-1": "67 92 109 162 213 261 418 441 476 509 651 717 816 892 908 1023 1714 2142 2162 2163 2200", "to_the_nearest_spectators_Å": ["H2–I(l) 2.98", "H7–I(l) 3.22", "Si1–I(l) 3.65"], "structure_Å": "Si1 0.00 0.00 1.31; H2 -0.96 1.12 1.50; H3 1.31 0.49 0.63; Si4 0.55 -1.01 3.37; H5 -0.77 -1.44 3.93; H6 1.16 0.02 4.26; H7 1.44 -2.18 3.19; Ti(s) 0.97 0.47 -1.34; Si(s) -0.62 -1.50 -0.38; I(l) -2.49 3.68 1.58; I(l) 3.55 -3.99 1.56; I(l) 1.52 3.15 2.35"}, "run_times": ["a search for a fragment's layers with the learned potential PET-MAD (90 atoms): 1,979 s on 16 vCPUs (AMD EPYC).", "anneals by molecular dynamics, and relaxations with a learned potential, and not DFT (80 atoms): 102 s on one shared H100.", "relaxations with a learned potential, and not DFT, 2 runs (80 to 87 atoms): 1 to 2 s each on one shared H100.", "rev-vdW-DF2 relaxation of a slab in our DFT code, 10 runs (80 to 87 atoms): 59 to 706 s each on 16 vCPUs (AMD EPYC, Intel Xeon).", "rev-vdW-DF2 single point on a slab in our DFT code, with a search for lower electronic states, 5 runs (80 to 87 atoms): 37 to 497 s each on 16 vCPUs (AMD EPYC, Intel Xeon).", "a search for a fragment's poses with the learned potential PET-MAD (79 atoms): 205 s on 16 vCPUs (AMD EPYC).", "a search for a fragment's poses among spectators with the learned potential PET-MAD (87 atoms): 571 s on 16 vCPUs (AMD EPYC).", "r²SCAN+rVV10 single point on a slab in our DFT code, with a search for lower electronic states, 2 runs (80 to 87 atoms): 123 to 138 s each on 16 vCPUs (AMD EPYC).", "optB88-vdW single point on a slab in our DFT code, with a search for lower electronic states, 2 runs (80 to 87 atoms): 45 to 177 s each on 16 vCPUs (AMD EPYC, Intel Xeon).", "RPBE single point on a slab in our DFT code, with a search for lower electronic states, 2 runs (80 to 87 atoms): 40 to 41 s each on 16 vCPUs (AMD EPYC, Intel Xeon).", "rev-vdW-DF2 force constants of an adsorbate by finite differences in our DFT code, 2 runs (87 atoms): 232 to 475 s each on 16 vCPUs (AMD EPYC, Intel Xeon)."]}